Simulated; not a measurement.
{"formula": "Mg3OsO6", "space_group": "R-3", "property": "magnetic ground state among collinear orders", "method": {"name": "r²SCAN", "program": "dft", "known_error": "On oxides and halides that come out as metals without a U in our tests, it told rightly whether a magnet has a net moment or is an antiferromagnet in 25 of 44, and gave moments to 32 of 38 that have no magnetic order. Its competing phases and elements may have used any of our builds. Put on one zero, their energies agreed within 0.13 meV per atom in nine of ten, but about one magnetic run in fifty ended in another state."}, "notes": ["The moments are spins alone, and a site's is that within a sphere whose radius is about 0.4 of its atom's shortest bond. That holds only a third to three quarters of a 4d or 5d ion's spin.", "A label such as Os1 counts that element's sites, in the structure's order.", "The values with spin–orbit coupling rest on a further run, with no atom moved and the spins started along c. All the others leave it out.", "The polarisation is averaged over about 0.1 eV.", "Without a U, r²SCAN can turn an insulating oxide or halide with moments into a metal.", "The magnetic orders were compared without spin–orbit coupling, which is strong on Os, and can change which is lowest.", "r²SCAN can give a metal moments that are too large, or that the real one lacks, and can choose the wrong order."], "caution": "Some of these results are doubtful; see the notes after them.", "structure": {"cell": {"a": 8.583, "c": 10.158}, "sites": [["Mg", "18f", 0.0403, 0.2665, 0.2066], ["Os", "3a", 0, 0, 0], ["Os", "3b", 0, 0, 0.5], ["O", "18f", 0.0213, 0.1864, 0.8839], ["O", "18f", 0.0237, 0.1977, 0.3982]], "relaxed_in": "r²SCAN", "starting_structure": "a calculated one from the Alexandria database"}, "values": {"magnetic_order": "ferromagnetic", "kind_of_order_is_decided_in_this_method": true, "net_moment_μB_per_formula_unit": 2.0, "magnetisation_T": 0.22, "site_moments_μB": {"Os1": 1.06, "Os2": 0.85, "O1": 0.07, "O2": 0.06}, "spin_polarisation_at_fermi_level_percent": 100, "whole_band_gap_of_the_insulating_spin_eV": 2.35, "with_spin_orbit": {"sizes_of_spin_moments_μB": {"Os": {"from": 0.8, "to": 1.01}}, "net_spin_moment_μB_per_formula_unit": 1.91}, "without_it_on_the_same_k_points": {"sizes_of_spin_moments_μB": {"Os": {"from": 0.85, "to": 1.06}}, "net_spin_moment_μB_per_formula_unit": 2.0}, "list_of_orders": [{"order": "parallel spins", "energy_meV_per_magnetic_atom": 0}, {"order": "spins opposed in half of the Os1–Os2 pairs at 5.08 Å, 1/6 at 5.24 Å and 1/3 of the Os1–Os1 pairs at 6.00 Å", "energy_meV_per_magnetic_atom": 23}, {"order": "spins opposed in half of the Os1–Os2 pairs at 5.08 Å, half at 5.24 Å and 1/3 of the Os1–Os1 pairs at 6.00 Å", "energy_meV_per_magnetic_atom": 37}, {"order": "spins opposed in all of the Os1–Os2 pairs at 5.08 Å, 1/3 at 5.24 Å and 2/3 of the Os1–Os1 pairs at 6.00 Å", "energy_meV_per_magnetic_atom": 44}]}, "ground_state": {"method": "r²SCAN", "program": "dft", "energy_above_hull_meV_per_atom": 23}, "notes_on_the_results": {"notes": ["By their coarse meshes of k-points, the list's energies can be several meV off.", "This is the lowest state found from 11 collinear starts. The list's distances and energies, per Os, are from rougher runs with fewer k-points, on the structure relaxed from parallel spins. With the two compared states relaxed and with the full k-points, the best other state of short period (spins opposed in all of the Os1–Os2 pairs at 5.08 Å, 1/3 at 5.24 Å and 2/3 of Os1–Os1 at 6.00 Å) lies 27 meV per Os higher. An order that turns over less often, as with two layers up and two down, or unevenly, as with one spin in four, lies closer to parallel spins, at +21 meV per Os with the full k-points, but isn't counted as the best other state. The list leaves out further states, from +40 up.", "The Os ions lie on a symmetry axis and, by a rough count from the net moment, may have their d level partly filled. Uniform strains that split it led to no clearly lower state, but no run started from a Jahn–Teller distortion that alternates from ion to ion. So r²SCAN could have missed a gap that needs such a distortion, or an order of the orbitals or charges.", "It is a half-metal, with its gap in the minority spin."]}}